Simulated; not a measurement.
{"formula": "KSrHgSb", "space_group": "F-43m", "property": "relaxed structure and formation energy", "method": {"name": "r²SCAN+rVV10", "program": "dft"}, "notes": ["A learned potential took the relaxation's first steps, and DFT finished it. No distortion of lower symmetry was looked for, except any that an order of spins or orbitals brings, so the crystal may be unstable against one.", "The values with spin–orbit coupling rest on a further run, with no atom moved. All the others leave it out.", "The hull is built from a list of measured and predicted phases of these elements, in the same method. Most of those were relaxed by a learned potential and then loosely by DFT, which in a few left the potential's cell as it was.", "Our list of phases has no other structure of this formula, so none was compared.", "The gap in r²SCAN+rVV10 is typically 20 to 30% too narrow, by our tests.", "With spin–orbit coupling a gap in r²SCAN+rVV10 is usually too narrow, so it needn't be nearer the real one than the gap without."], "values": {"formation_energy_eV_per_atom": -0.766, "energy_above_hull_meV_per_atom": 11, "cohesive_energy_eV_per_atom": 2.37, "band_gap_eV": 1.22, "gap_is_direct": false, "least_direct_gap_eV": 1.31, "density_g_per_cm3": 5.76, "volume_Å3_per_atom": 32.37, "magnetic_order": "none", "formation_energy_with_spin_orbit_eV_per_atom": -0.763, "band_gap_with_spin_orbit_eV": 0.86, "least_direct_gap_with_spin_orbit_eV": 0.86, "dimensions_of_bonding": 3, "is_polar": false, "nearest_neighbours_Å": {"K–Sb": 3.48, "Sr–Hg": 3.48}, "neighbours": {"K": "4 Sb at 3.48 Å, 4 Hg at 3.48 Å and 6 Sr at 4.02 Å", "Sr": "4 Hg at 3.48 Å, 4 Sb at 3.48 Å and 6 K at 4.02 Å", "Hg": "4 Sr at 3.48 Å and 4 K at 3.48 Å", "Sb": "4 K at 3.48 Å and 4 Sr at 3.48 Å"}, "lowest_mixture_of_other_formulas": [{"formula": "KSrSb", "space_group": "P6_3/mmc", "share_of_atoms": 0.522, "formation_energy_eV_per_atom": -0.989, "structure_is_from": "our own calculations"}, {"formula": "K2Hg7", "space_group": "P-3m1", "share_of_atoms": 0.293, "formation_energy_eV_per_atom": -0.235, "structure_is_from": "the Materials Project"}, {"formula": "Sr5Sb4", "space_group": "Cmce", "share_of_atoms": 0.098, "formation_energy_eV_per_atom": -1.254, "structure_is_by_analogy": true}, {"formula": "KSr2Hg2Sb3", "space_group": "Pnma", "share_of_atoms": 0.087, "formation_energy_eV_per_atom": -0.791, "structure_is_by_analogy": true}], "energy_above_that_mixture_meV_per_atom": 11}, "structure": {"cell": {"a": 8.031}, "sites": [["K", "4a", 0, 0, 0], ["Sr", "4b", 0.5, 0.5, 0.5], ["Hg", "4c", 0.25, 0.25, 0.25], ["Sb", "4d", 0.75, 0.75, 0.75]], "relaxed_in": "r²SCAN+rVV10", "before_relaxation": {"source": "a calculated one from the Alexandria database", "space_group": "F-43m", "cell": {"a": 8.146}, "sites": [["K", "4a", 0, 0, 0], ["Sr", "4b", 0.5, 0.5, 0.5], ["Hg", "4c", 0.25, 0.25, 0.25], ["Sb", "4d", 0.75, 0.75, 0.75]]}}, "notes_on_the_results": {"notes": ["The formation energy is relative to bcc K, fcc Sr (ferromagnetic in r²SCAN+rVV10, unlike the real metal; the moments lower that metal by about 8 meV per Sr atom), solid Hg and rhombohedral Sb.", "No moments survive from a start with parallel spins.", "The band gap is indirect, from a point near k = (0.43, 0.43, 0.43) to a point near k = (0.41, 0, 0). The least direct gap lies at L. Here k is in the reciprocal axes of the conventional cell."], "on_the_method": {"known_error": "On compounds with a large volume per atom in our tests, it missed measured formation enthalpies by 0.06 eV per atom and volumes by 1.7% on average. Its competing phases and elements may have used any of our builds. Put on one zero, their energies agreed within 0.13 meV per atom in nine of ten, but about one magnetic run in fifty ended in another state."}}, "run_times": {"relaxation_and_ground_state": ["The learned potential PET-MAD, first guess at the structure, which DFT may not use (4 atoms): 14 s on 4 vCPUs (AMD EPYC).", "r²SCAN+rVV10 single point, 3 runs (4 atoms): from 6 s (4×4×4 k-mesh) to 11 s (4×4×4 k-mesh, spin-polarised) on 4 vCPUs (Intel Xeon), summing to 24 s.", "r²SCAN+rVV10 relaxation (4 atoms, 4×4×4 k-mesh, 4 steps): 7 s on 4 vCPUs (Intel Xeon).", "r²SCAN+rVV10 single point with band energies, 5 runs (4 atoms, 4×4×4 k-mesh): from 5 s (bands at 6 k-points) to 10 s (bands at 25 k-points) on 4 vCPUs (Intel Xeon), summing to 43 s.", "r²SCAN+rVV10+SOC single point with band energies (4 atoms, 4×4×4 k-mesh, bands at 10 k-points): 11 s on 4 vCPUs (Intel Xeon).", "r²SCAN+rVV10+SOC single point with band energies (4 atoms, 4×4×4 k-mesh, with a search for the band edges over many further k-points): 7 s on 16 vCPUs (Intel Xeon).", "Together these used 8.5 vCPU-minutes."]}}